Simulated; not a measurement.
{"molecule": "IrClBr", "what": "The cross section and rate for the ionisation of bromochloroiridium by electrons, with its polarisability, in the gas", "formula": "BrClIr", "about": "Each species is calculated as one molecule in vacuum, in its lowest form found. Molecules are chosen to fill series, and some have never been made.", "series": ["The ions of MClBr, in the gas", "The ions of IrClX, in the gas", "The ions of IrClₙBr, in the gas", "The ions of IrCl₂₋ₙBrₙ, in the gas", "The ions of IrClBrₙ, in the gas"], "method": {"structure": "The lowest form found of the neutral, a quartet, from starts that the learned potential OrbMol-v2 proposed. It was relaxed in ωB97X-D3(BJ), in PySCF.", "cross_section": "The binary-encounter-Bethe (BEB) model of Kim and Rudd (Phys. Rev. A 50, 3954), a formula with no fitted constant, on the binding and kinetic energies of Hartree–Fock orbitals from PySCF 2.15.1. Those are in def2-TZVP. The level with the largest share (96%) of the orbital that ωB97X-D3(BJ)'s ion lacks is moved to ωB97M-V's vertical ionisation energy, as is any that lies above that, and the others keep Hartree–Fock's energies, which are often too deep. The rates depend strongly on those levels, so they're rougher than the peak. It's the total over all the ions that a collision gives, but leaves out excitation followed by autoionisation. Orbitals of like energies are listed together. Atoms beyond Ne have that basis uncontracted, and SBKJC core potentials, after Huo and Kim (Chem. Phys. Lett. 319, 576). Ionisation from those cores is left out.", "on_G₀W₀'s_levels": "The same sum, on ωB97X-D3(BJ)'s orbitals in that basis, with their binding energies from PySCF's G₀W₀ (density-fitted, by analytic continuation), and with no level moved. Each estimates a band of the photoelectron spectrum, without spin–orbit coupling, though beyond about 20 eV a real band often breaks up into satellites. Levels that DFT puts deeper than 40 eV only keep DFT's energies, and are marked so. A level's make-up is Löwdin's, in the free atoms' orbitals. Each spin has levels of its own, which only roughly stand for the ion's multiplets.", "dipole_and_polarisability": "ωB97M-V without its VV10 term, in PySCF, with all electrons in x2c-TZVPPall and diffuse functions. The polarisability is the electronic part alone, from the dipole in small static fields."}, "checks_against_measurements": ["On 1 measured peak cross section of a transition metal's compound, BEB on Hartree–Fock's levels is off by 0.30 Å² (2.0%), but that is too few to judge. BEB on G₀W₀'s levels is off by 9.7%.", "The rates, and the cross sections away from the peak, aren't checked.", "On 23 measured first photoelectron bands of transition metals' compounds (mostly closed shells), G₀W₀ is off by a mean of 0.25 eV (2.6%) and at most 0.7 eV, which passes the limit of 5% that was set beforehand. Their deeper levels aren't checked.", "On 16 measured polarisabilities (of hydrides, halides, three metallocenes and OsO4), ωB97M-V is off by a mean of 0.31 Å³ (3.6%), which passes the limit of 6% that was set beforehand, as do its trends. It had no case like this one, so this counts as unchecked."], "vertical_ionisation_energy_eV": {"ωB97M-V": 9.93, "PBE0-D3(BJ)": 9.61, "r²SCAN-D4": 9.55, "B2GP-PLYP-D3(BJ)": 9.69, "CCSD(T)": 9.81}, "Hartree–Fock_orbitals_[binding_eV,kinetic_eV,electrons]": [[10.9, 35.8, 1, "moved to the ionisation energy"], [11.3, 28.7, 2], [11.8, 18.0, 2], [12.3, 32.4, 1], [13.0, 23.8, 6], [13.2, 59.9, 1], [15.1, 62.0, 1], [16.0, 62.8, 1], [16.4, 32.4, 1], [17.3, 52.8, 2], [17.4, 38.4, 1], [28.3, 14.5, 2], [29.8, 15.7, 2], [66.5, 61.1, 3], [72.4, 60.2, 3], [115.0, 46.3, 1], [119.2, 45.4, 1]], "BEB_cross_section_Å²": {"10 eV": 0.00389, "12 eV": 0.218, "15 eV": 1.7, "20 eV": 4.56, "30 eV": 8.24, "50 eV": 11.1, "70 eV": 11.5, "100 eV": 11.1, "200 eV": 8.75, "500 eV": 5.11, "1000 eV": 3.1}, "its_peak": {"eV": 70, "Å²": 11.5}, "BEB_rate_coefficient_for_Maxwellian_electrons_m³_per_s": {"kT = 2 eV": {"value": 2.3e-16, "with_the_methods'_highest_and_lowest_ionisation_energies": [2.3e-16, 2.5e-16]}, "kT = 3 eV": {"value": 2.2e-15, "with_the_methods'_highest_and_lowest_ionisation_energies": [2.2e-15, 2.3e-15]}, "kT = 5 eV": {"value": 1.5e-14, "with_the_methods'_highest_and_lowest_ionisation_energies": [1.5e-14, 1.6e-14]}, "kT = 10 eV": {"value": 8.2e-14, "with_the_methods'_highest_and_lowest_ionisation_energies": [8.2e-14, 8.3e-14]}}, "on_G₀W₀'s_levels": {"G₀W₀_levels_[binding_eV,kinetic_eV,electrons,make-up]": [[9.8, 36.7, 1, "47% Ir 5d, 42% Ir 6s"], [10.3, 38.4, 2, "47% Br 4p, 29% Ir 5d"], [10.6, 58.5, 1, "100% Ir 5d"], [10.9, 36.9, 1, "43% Ir 5d, 41% Ir 6s"], [11.3, 19.4, 2, "69% Br 4p, 27% Cl 3p"], [12.0, 38.5, 1, "45% Ir 5d, 30% Cl 3p"], [12.0, 43.6, 1, "58% Ir 5d, 23% Cl 3p"], [12.2, 22.1, 1, "53% Cl 3p, 43% Br 4p"], [12.4, 24.0, 2, "55% Br 4p, 41% Cl 3p"], [12.5, 25.9, 2, "59% Cl 3p, 24% Ir 5d"], [12.5, 60.9, 1, "100% Ir 5d"], [14.1, 42.9, 2, "68% Ir 5d, 22% Cl 3p"], [14.9, 30.9, 1, "39% Cl 3p, 28% Ir 5d"], [15.4, 33.5, 1, "35% Cl 3p, 34% Ir 5d"], [24.5, 14.8, 2, "80% Br 4s"], [25.3, 15.6, 2, "74% Cl 3s"], [60.6, 61.2, 3, "100% Ir 5p", "DFT's"], [63.0, 60.8, 3, "100% Ir 5p", "DFT's"], [105.1, 46.9, 2, "99% Ir 5s", "DFT's"]], "BEB_cross_section_Å²": {"10 eV": 0.0147, "12 eV": 0.527, "15 eV": 2.61, "20 eV": 6.01, "30 eV": 10.1, "50 eV": 13.1, "70 eV": 13.5, "100 eV": 12.9, "200 eV": 10.1, "500 eV": 5.84, "1000 eV": 3.52}, "its_peak": {"eV": 68, "Å²": 13.5}, "BEB_rate_coefficient_for_Maxwellian_electrons_m³_per_s": {"kT = 2 eV": 3.8e-16, "kT = 3 eV": 3.2e-15, "kT = 5 eV": 2.1e-14, "kT = 10 eV": 1e-13}, "agreement": "Its first level, at 9.76 eV, is 2% below ωB97M-V's vertical ionisation energy without its spin–orbit shift. Its peak is 17% above that on Hartree–Fock's levels, and its rate at kT = 3 eV is 48% above theirs."}, "in_ωB97M-V": {"dipole_moment_D": 0.42, "mean_polarisability_Å³": 11.5}, "atoms_in_ωB97X-D3(BJ)_Å": "Ir 0.000 0.000 0.000; Cl -1.819 0.510 1.113; Br 1.919 -0.526 -1.179", "run_times": ["ωB97X-D3(BJ) relaxations of a neutral species, with its vibrations, and its single points in four functionals and with spin–orbit coupling, and its ions at that structure, its Hartree–Fock orbitals and its dipole in small fields, in PySCF (3 atoms): 1,085 s on 4 vCPUs (AMD EPYC).", "ωB97X-D3(BJ) single points of a neutral and its cation, with the neutral's Hartree–Fock orbitals and G0W0 levels, in PySCF (3 atoms): 90 s on 4 vCPUs (AMD EPYC)."]}